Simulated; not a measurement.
{"formula": "Cs2FeCl5", "space_group": "P2_1/c", "property": "relaxed structure and formation energy", "method": {"name": "r²SCAN+U+rVV10 (U = 2.5 eV on Fe)", "program": "dft", "known_error": "On oxides and halides with a U in our tests, it missed measured formation enthalpies by 0.03 eV per atom and volumes by 2% on average. Its competing phases and elements may have used any of our builds. Put on one zero, their energies agreed within 0.13 meV per atom in nine of ten, but about one magnetic run in fifty ended in another state."}, "notes": ["A learned potential took the relaxation's first steps, and DFT finished it. No distortion of lower symmetry was looked for, except any that an order of spins or orbitals brings, so the crystal may be unstable against one.", "The hull is built from a list of measured and predicted phases of these elements, in the same method. Most of those were relaxed by a learned potential and then loosely by DFT, which in a few left the potential's cell as it was.", "The energies of the metals with a U, and of O₂, F₂ and Cl₂, each have a shift that is fitted to measured formation enthalpies.", "A label such as Cs1 counts that element's sites, in the structure's order.", "The formation energy is relative to bcc Cs, Fe's fitted energy and Cl₂'s fitted energy.", "Our list of phases has no other structure of this formula, so none was compared.", "In our tests on five chlorides and bromides, the gap in r²SCAN with a U was up to 1.5 eV too narrow.", "r²SCAN+U+rVV10 can choose the wrong magnetic order, or give one to a crystal that really has none."], "caution": "Some of these results are doubtful; see the notes after them.", "structure": {"cell": {"a": 13.038, "b": 8.752, "c": 9.654, "beta": 102.62}, "sites": [["Cs", "4e", 0.0127, -0.0119, 0.2576], ["Cs", "4e", 0.3455, 0.1696, 0.0849], ["Fe", "4e", 0.3134, 0.6665, 0.0746], ["Cl", "4e", 0.0935, 0.2494, 1.026], ["Cl", "4e", 0.1774, 0.8205, 0.0298], ["Cl", "4e", 0.3111, -0.0174, 0.3889], ["Cl", "4e", 0.3043, -0.0227, 0.7591], ["Cl", "4e", 0.4616, 0.7, 0.6216]], "relaxed_in": "r²SCAN+U+rVV10 (U = 2.5 eV on Fe)", "before_relaxation": {"source": "a calculated one from the Alexandria database", "space_group": "P2_1/c", "cell": {"a": 13.304, "b": 10.516, "c": 10.231, "beta": 110.45}, "sites": [["Cs", "4e", 0.0154, 0.1155, 0.2193], ["Cs", "4e", 0.3778, 0.1587, 0.0847], ["Fe", "4e", 0.3049, 0.582, 0.0518], ["Cl", "4e", 0.1146, 0.1457, 0.9541], ["Cl", "4e", 0.1356, 0.6275, 0.0145], ["Cl", "4e", 0.3138, 0.0412, 0.3804], ["Cl", "4e", 0.3734, 0.0267, 0.7498], ["Cl", "4e", 0.4004, 0.7435, 0.5671]]}}, "values": {"formation_energy_eV_per_atom": -1.704, "energy_above_hull_meV_per_atom": 65, "band_gap_eV": 1.81, "gap_is_direct": true, "least_direct_gap_eV": 1.81, "density_g_per_cm3": 3.08, "volume_Å3_per_atom": 33.59, "magnetic_order": "antiferromagnetic", "kind_of_order_is_decided_in_this_method": true, "net_moment_μB_per_formula_unit": 0.0, "dimensions_of_bonding": 3, "is_polar": false, "nearest_neighbours_Å": {"Fe–Cl": 2.19, "Cs–Cl": 3.28}, "neighbours": {"Cs1": "9 Cl at 3.45 to 4.11 Å [1 more Cl at 4.59 Å]", "Cs2": "9 Cl at 3.28 to 3.73 Å", "Fe": "4 Cl at 2.19 to 2.22 Å [FeCl₄ tetrahedron]", "Cl1": "5 Cs at 3.28 to 3.52 Å", "Cl2": "1 Fe at 2.19 Å and 4 Cs at 3.69 to 4.04 Å", "Cl3 and Cl5": "1 Fe at 2.21 to 2.22 Å and 3 Cs at 3.47 to 3.82 Å", "Cl4": "1 Fe at 2.20 Å and 3 Cs (1 at 3.50, 1 at 3.61 and 1 at 4.11 Å)"}, "lowest_mixture_of_other_formulas": [{"formula": "Cs3Fe2Cl9", "space_group": "P6_3/mmc", "share_of_atoms": 0.875, "formation_energy_eV_per_atom": -1.696, "structure_is_from": "the Materials Project"}, {"formula": "CsCl", "space_group": "Pm-3m", "share_of_atoms": 0.125, "formation_energy_eV_per_atom": -2.285, "structure_is_from": "the Materials Project"}], "energy_above_that_mixture_meV_per_atom": 65}, "notes_on_the_results": {"notes": ["The crystal's relaxation moved far from the starting structure.", "Occupations of the d shells' natural orbitals, out of 1 for each spin, with U = 2.5 eV on Fe: Fe, majority 1.00 × 5 and minority 0.25, 0.24, 0.23, 0.13, 0.12.", "The band gap is direct, at Γ."]}, "run_times": {"relaxation_and_ground_state": ["The learned potential PET-OMat, first guess at the structure, which DFT may not use (32 atoms): 9 s on 4 vCPUs (AMD EPYC).", "r²SCAN+U+rVV10 single point, 26 runs (spin-polarised): from 11 s (32 atoms, 8 k-points, light settings) to 1.9 min (64 atoms, 12 k-points, light settings) on 16 vCPUs, summing to 13 min.", "r²SCAN+U+rVV10 single point (32 atoms, 8 k-points, light settings): 39 s on 4 vCPUs (Intel Xeon).", "r²SCAN+U+rVV10 relaxation, 2 runs (32 atoms, 12 k-points, spin-polarised): 33 s (2 steps) and 1.8 min (15 steps) on 16 vCPUs (Intel Xeon).", "r²SCAN+U+rVV10 single point with band energies, 2 runs (32 atoms, 36 k-points, spin-polarised): 3.4 min (bands at 51 k-points) and 3.6 min (bands at 67 k-points) on 16 vCPUs (Intel Xeon).", "Together these used 5.9 vCPU-hours."]}}